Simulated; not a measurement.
{"formula": "CsIOF4", "space_group": "Pnma", "property": "lattice thermal conductivity", "of": {"temperature_K": 600}, "method": {"name": "the phonons' Boltzmann equation with three-phonon, four-phonon and isotope scattering, and wave-like tunnelling between branches, on forces from r²SCAN", "program": "The DFT code, phono3py 4.13 and FourPhonon 1.3, with our own scripts for the force constants", "known_error": "In our tests near 300 K, some in PBEsol, crystals that were too anharmonic for this method or had imaginary modes came out at 0.3 to 4 times the measured value."}, "notes": ["An element's sites are numbered in the order in which the structure lists them.", "Wavevectors q are in the reciprocal axes of the conventional cell.", "The values leave out spin–orbit coupling.", "The remaining notes are on the crystal's structure and ground state.", "The gap of a halide in r²SCAN is typically 25 to 35% too narrow, by our tests.", "With spin–orbit coupling a gap in r²SCAN is usually too narrow, so it needn't be nearer the real one than the gap without."], "caution": "Some of these results are doubtful; see the notes after them.", "structure": {"cell": {"a": 6.166, "b": 6.057, "c": 15.399}, "sites": [["Cs", "4c", 0.2147, 0.25, 0.102], ["I", "4c", 0.2278, 0.25, 0.8378], ["O", "4c", 0.4877, 0.25, 0.6012], ["F", "8d", 0.098, 0.0162, 0.7613], ["F", "8d", 0.1529, 0.5207, 0.4159]], "relaxed_in": "r²SCAN", "starting_structure": "a measured one from the Crystallography Open Database"}, "values": {"conductivity_W_per_m_K": null}, "ground_state": {"method": "r²SCAN", "program": "dft", "energy_above_hull_meV_per_atom": 0, "magnetic_order": "none"}, "notes_on_the_results": {"notes": ["The conductivity isn't settled, since at 600 K the calculated widths of its phonons are on average 46.9% of their frequencies, counting none as over 100%, and we trust this perturbation theory only up to 8%. Without four-phonon scattering, whose calculated rates are unsure once they are so high, the mean width would be 12.2%. The fitted force constants give no imaginary phonon.", "The solution itself came to 0.58 W/(m K), as a mean over directions. That and the figures below may be far off, and count as no values. In our tests, crystals that were too anharmonic mostly came out at 0.4 to 0.9 times their measured conductivities, but CuI at 4 times. The force constants were fitted to the forces in 50 randomly displaced supercells, with Born charges found by perturbation theory with r²SCAN.", "By direction, the solution came to 0.62 W/(m K) along a, 0.56 along b and 0.55 along c.", "The heat capacity is 1.93 MJ/(m³ K). In displacements as large as classical thermal motion's, the cubic forces are 26% of the harmonic ones. The strongest bonds set that figure, which says little of a loosely held atom. Over all the modes, most of which carry little heat, the phonons' widths are on average 46.9% of their frequencies, and would be 12.2% without four-phonon scattering. Four-phonon collisions make 48% of the scattering of those that carry the heat.", "Half of the heat is carried by phonons below 22 cm⁻¹, and nine tenths below 425, in a spectrum that reaches 900 and whose widest gap runs from 551 to 888. Half is carried by free paths of over 1.3 nm, in modes that hold 0.82% of the heat capacity. Half is carried by phonons that are faster than 1.2 km/s, and half by those that live longer than 0.99 ps. These medians follow whichever modes still carry the heat, so more scattering can raise them.", "By frequency, in steps of 50 cm⁻¹ from zero, the shares of the heat are 78, 4, 0, 1, 1, 5, 0, 1, 3 and 4%, with 3% above 500. By branch, counted from the lowest at each wavevector, the first 6 carry 23, 19, 12, 6, 14 and 1%, and the other 78 together 25%.", "These are the 8 modes with the largest shares of the heat on this mesh of 189 wavevectors, each with its number of equivalent wavevectors, its frequency, speed and lifetime, and their joint share: branch 3 at q = (0, 1/9, 0), ×2, 13 cm⁻¹, 2.1 km/s, 5.3 ps, 4.1%; branch 1 at q = (1/7, 1/9, 0), ×4, 11 cm⁻¹, 1.2 km/s, 6.5 ps, 3.3%; branch 5 at q = (0, 0, 1/3), ×2, 19 cm⁻¹, 2.5 km/s, 2.2 ps, 3.2%; branch 2 at q = (0, 0, 1/3), ×2, 9 cm⁻¹, 1.1 km/s, 10 ps, 3.1%; branch 3 at q = (1/7, 0, 0), ×2, 15 cm⁻¹, 1.9 km/s, 3.4 ps, 3.0%; branch 1 at q = (1/7, 0, 0), ×2, 9 cm⁻¹, 1.2 km/s, 7.5 ps, 2.7%; branch 2 at q = (0, 1/9, 1/3), ×4, 13 cm⁻¹, 1.4 km/s, 3.6 ps, 2.7%; branch 2 at q = (0, 1/9, 0), ×2, 8 cm⁻¹, 1.3 km/s, 9.4 ps, 2.6%. The modes nearest Γ also stand for the longer waves that the mesh misses, so their shares, and those of the lowest frequencies, depend on the mesh. The four-phonon rates are sampled at random, so the lifetime and share of a mode that is scattered mostly that way can be far off.", "It would be 17% higher without four-phonon scattering, the same with one isotope of each element, and the same by relaxation times, which treat every collision as resisting the flow. Tunnelling between modes gives 88% of it, or 0.51 W/(m K), which is left out of the shares of the heat above. In grains of 100 nm, whose walls scatter every phonon, it is 0.57 W/(m K), or 98% as much. That includes 0.51 W/(m K) of tunnelling, which was calculated again with the walls' scattering added to the modes' widths. Of the heat in those grains, tunnelling aside, half is carried below 23 cm⁻¹ and nine tenths below 428, and the lowest three branches carry 53%. With tunnelling, the conductivity within such a grain is 0.62 W/(m K) along a, 0.56 along b and 0.55 along c. Tunnelling isn't calculated again for the mean values without four-phonon scattering and with one isotope of each element, but is held at 0.51 W/(m K).", "By the fitted force constants, the lowest optical mode at Γ is 18 cm⁻¹, moving the atoms mostly along b, with 40% of its kinetic energy on I, 32% on Cs and 24% on F (14% on F1); and the lowest mode of the waves that double the cell, at q = (0, 0, 1/2), is 12 cm⁻¹, moving the atoms mostly along b, with 37% of its kinetic energy on I, 36% on Cs and 22% on F (12% on F1 and 11% on F2). Under 40 cm⁻¹ the fit can be off by tens of cm⁻¹, and can hide a weak instability. A mode can be low because its atoms are heavy, so these shares needn't show which atom is held most loosely.", "At 600 K its phonons are strongly damped. Heat then also shifts their frequencies, which is left out, and can change the value by a third or more.", "A separate calculation of its harmonic spectrum, by frozen waves, found no imaginary mode at its own wavevectors."]}, "run_times": {"this_property": ["Drawing of randomly displaced supercells: 3 s on 4 vCPUs (AMD EPYC).", "r²SCAN single point, 54 runs: from 8 s (84 atoms, 2 k-points) to 34 s (140 atoms, 4 k-points) on 16 vCPUs (AMD EPYC), summing to 16 min.", "r²SCAN DFPT permittivity and Born charges with their ground state (28 atoms, 18 k-points, further k-points of its own for the field's response): 21 s on 16 vCPUs (AMD EPYC).", "phono3py and FourPhonon, phonon Boltzmann transport with three-phonon scattering and randomly sampled four-phonon processes, after a fit of force constants to given forces (28 atoms, 189 three-phonon q-points): 5.8 min on 16 vCPUs (AMD EPYC).", "Together these used 5.8 vCPU-hours."]}}